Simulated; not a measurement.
{"formula": "TiMo4Cr", "space_group": "C2/m", "property": "electric field gradients and quadrupole couplings", "method": {"name": "r²SCAN", "program": "dft", "known_error": "In our tests on 74 crystals, none a known magnet or with a U, 83 quadrupole couplings lay typically 10% from the measured ones, but small ones can be far off, and in four salts with nearly degenerate d orbitals Fe's Mössbauer splittings were mostly 1.6 to 3 times too large."}, "notes": ["The gradients are for atoms at rest. Vzz is the tensor's principal value of largest size. A coupling is the size of eQVzz/h, for the isotope's tabulated quadrupole moment Q (Stone, IAEA, INDC(NDS)-0833, 2021). A site's number counts its element's sites in the structure's order.", "The gradients are those of the magnetic state, whose order, uneven filling of the orbitals or slight distortion can give a site a gradient or an asymmetry that the structure's symmetry forbids. Where it makes a site's atoms differ, the largest is given. An NQR line leaves out the hyperfine field of that order, which would split it.", "The remaining notes are on the crystal's structure and ground state.", "r²SCAN puts the magnetic metals Cr, Fe and Co too low in energy beside many of their compounds, so one that has been made can seem unstable, most of all where that element is among its competing phases.", "r²SCAN can give a metal moments that are too large, or that the real one lacks, and can choose the wrong order."], "caution": "Some of these results are doubtful; see the notes after them.", "values": {"sites": {"Ti": {"Vzz_1e21_V_per_m2": 0.35, "asymmetry": 0.71, "Vzz_axis": "along b", "isotope": "49Ti", "quadrupole_coupling_size_MHz": 2.09, "highest_NQR_line_MHz": 0.423}, "Mo1": {"Vzz_1e21_V_per_m2": 1.65, "asymmetry": 0.23, "isotope": "95Mo", "quadrupole_coupling_size_MHz": 0.879, "highest_NQR_line_MHz": 0.261}, "Mo2": {"Vzz_1e21_V_per_m2": 1.52, "asymmetry": 0.9, "isotope": "95Mo", "quadrupole_coupling_size_MHz": 0.806, "highest_NQR_line_MHz": 0.217}, "Cr": {"Vzz_1e21_V_per_m2": -0.2, "asymmetry": 0.47, "isotope": "53Cr", "quadrupole_coupling_size_MHz": 0.713, "highest_NQR_line_MHz": 0.369}}}, "structure": {"cell": {"a": 9.31, "b": 4.393, "c": 5.381, "beta": 125.1}, "sites": [["Ti", "2a", 0, 0, 0], ["Mo", "4i", 0.329, 0, 0.6591], ["Mo", "4i", 0.3372, 0, 0.1666], ["Cr", "2c", 0, 0, 0.5]], "relaxed_in": "r²SCAN", "starting_structure": "a calculated one from the Alexandria database"}, "ground_state": {"method": "r²SCAN", "program": "dft", "energy_above_hull_meV_per_atom": 103, "magnetic_order": "antiferromagnetic"}, "notes_on_the_results": {"notes": ["At Ti, a coarser mesh of k-points changes the gradient by 12%.", "At Mo1, Mo2 and Cr, a coarser mesh of k-points may change the gradient by up to a quarter, or by 0.04 × 10²¹ V/m² where it is small.", "Where the asymmetry is near 1, Vzz's sign and axis say little."]}, "run_times": {"this_property": ["r²SCAN single point with electric field gradients, 2 runs (12 atoms, spin-polarised): 2.2 min (486 k-points) and 2.6 min (1,056 k-points) on 16 vCPUs (AMD EPYC)."]}}